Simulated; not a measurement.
{"formula": "Tm2CdS4", "space_group": "Fd-3m", "property": "relaxed structure and ground state", "method": {"name": "r²SCAN+rVV10", "program": "our DFT code", "in_general": "The crystal is relaxed with density functional theory in our DFT code, a plane-wave PAW code, using r²SCAN+rVV10, with spin. That is r²SCAN, a meta-GGA functional, with the nonlocal rVV10 term for dispersion forces. DFT starts from a learned potential's guess (PET-MAD or PET-OMat) where that lies near the starting structure, and from the starting structure too where the guess goes far. A few collinear magnetic orders are tried wherever a moment survives, and the relaxation keeps the starting symmetry unless such an order lowers it. All this is at 0 K, for perfectly ordered crystals, without zero-point energy, spin–orbit coupling or a Hubbard U.", "caveats": ["Tm's empty 4f level may really lie below the conduction band, and narrow the gap.", "Holding 4f in the core leaves false steps in formation energy. Beyond La's own error against measurement, our sesquioxides in plain r²SCAN are bound too weakly by 0.4 eV for each Pr, 0.25 for Nd and 0.1 for Sm, and too strongly by up to 0.1 for Tb to Er and 0.2 for Tm.", "The steps are smaller in alloys. The energy above competing phases mostly cancels these steps. A frozen 4f shell overstates the lanthanides' contraction. In our r²SCAN tests against measured cells, insulators' volumes were typically 2% too large with Pr or Nd and 1 to 2% too small with Dy to Tm, against 0.5% too large with Y, La or Lu.", "Our PAW files hold the 4f electrons of Tm in the core, as those of a trivalent ion, so its 4f moments and levels are left out unless a method treats that shell by name."]}, "notes": ["Tm is calculated as trivalent, with its 4f electrons held in the core, so their moment and levels are left out. Its PAW file is pslibrary's, regenerated by Quantum ESPRESSO 7.5's atomic code with an added f projector that was set by agreement with VASP.", "Holding 4f in the core leaves false steps in formation energy. Beyond La's own error against measurement, our sesquioxides in plain r²SCAN are bound too weakly by 0.4 eV for each Pr, 0.25 for Nd and 0.1 for Sm, and too strongly by up to 0.1 for Tb to Er and 0.2 for Tm. Gd's and Lu's, with 4f in the valence, are 0.15 and 0.2 too weak on that scale. The steps are smaller in alloys. The energy above competing phases mostly cancels these steps. A frozen 4f shell overstates the lanthanides' contraction. In our r²SCAN tests against measured cells, insulators' volumes were typically 2% too large with Pr or Nd and 1 to 2% too small with Dy to Tm, against 0.5% too large with Y, La or Lu. Tm's empty 4f level may really lie below the conduction band, and narrow the gap."], "structure": {"origin_choice": 2, "cell": {"a": 11.067}, "sites": [["Tm", "16c", 0, 0, 0], ["Cd", "8b", 0.375, 0.375, 0.375], ["S", "32e", 0.2424, 0.2424, 0.2424]], "relaxed_in": "r²SCAN+rVV10", "starting_structure": "a calculated one from the Materials Project", "before_relaxation": {"space_group": "Fd-3m", "origin_choice": 2, "cell": {"a": 11.115}, "sites": [["Tm", "16c", 0, 0, 0], ["Cd", "8b", 0.375, 0.375, 0.375], ["S", "32e", 0.242, 0.242, 0.242]]}}, "values": {"volume_Å3_per_atom": 24.21, "density_g_per_cm3": 5.67, "band_gap_eV": 1.58, "least_direct_gap_eV": 1.58, "magnetic_order_without_4f_moments": "none"}, "notes_on_the_results": {"notes": ["Relaxed Tm₂CdS₄: space group Fd-3m, 14 atoms in the primitive cell, 24.21 Å³ per atom, 5.67 g/cm³", "Neighbours: Tm has 6 S at 2.68 Å [TmS₆ octahedron, angles 86 to 94°]. Cd has 4 S at 2.54 Å [CdS₄ tetrahedron]. S has 1 Cd at 2.54 Å and 3 Tm at 2.68 Å. The shortest Tm–Tm distance is 3.91 Å.", "Formation energy: −1.971 eV per atom, from hcp Tm (space group P6_3/mmc; taken without spin, though weak 5d moments would lower it by about 25 meV per atom), hcp Cd (space group P6_3/mmc) and orthorhombic S₈ (space group Fddd).", "Magnetism: no moments survive from a start with parallel spins. Tm's 4f moment is left out, since its 4f electrons are held in the core.", "Band gap (r²SCAN+rVV10): 1.58 eV, direct, at Γ."]}, "run_times": {"this_calculation": ["The learned potential PET-OMat, first guess at the structure, which DFT may not use (14 atoms): 7 s on 4 vCPUs (AMD EPYC).", "Our DFT code, r²SCAN+rVV10 single point, 2 runs (14 atoms): 7 s (5×5×5 k-mesh) and 13 s (3×3×3 k-mesh, spin-polarised) on 4 vCPUs (AMD EPYC).", "Our DFT code, r²SCAN+rVV10 relaxation (14 atoms, 3×3×3 k-mesh, 5 steps): 10 s on 4 vCPUs (AMD EPYC).", "Our DFT code, r²SCAN+rVV10 single point with band energies, 2 runs (14 atoms, 3×3×3 k-mesh): 5 s (bands at 2 k-points) and 10 s (bands at 20 k-points) on 4 vCPUs (AMD EPYC).", "Together these used 3.5 vCPU-minutes."]}}